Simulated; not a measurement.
{"formula": "Na2S", "space_group": "Fm-3m", "property": "the elastic constants, and the bulk, shear and Young's moduli, in a hybrid", "method": {"name": "small strains in a hybrid, starting from the crystal as relaxed in PBE0", "program": "dft", "run_in": "PBE0", "as_run": ["The DFT code strained the relaxed crystal in PBE0. Its stresses are corrected for a coarse k-mesh by runs of r²SCAN."], "in_general": "The crystal is strained slightly along each independent direction, in the hybrid that relaxed it and its own magnetic order. Each cell's atoms are relaxed on a coarse k-mesh, and r²SCAN's change of stress on a fine one corrects for that, except in a magnetic or correlated insulator, or where a strain nearly closes r²SCAN's gap. The moduli are Hill's means at 0 K. The DFT code relaxes the crystal and each strained cell's atoms, and gives the stresses. Our own scripts combine them and fit the constants."}, "notes": ["The DFT code strained the relaxed crystal in PBE0. Its stresses are corrected for a coarse k-mesh by runs of r²SCAN."], "values": {"bulk_modulus_in_GPa": 30, "shear_modulus_in_GPa": 19, "Young's_modulus_in_GPa": 48}, "structure": {"cell": {"a": 6.522}, "sites": [["Na", "8c", 0.25, 0.25, 0.25], ["S", "4a", 0, 0, 0]], "relaxed_in": "PBE0", "starting_structure": "a measured one from the Crystallography Open Database"}, "notes_on_the_results": {"notes": ["Elastic constants in GPa (atoms relaxed under strains of about 1%): C₁₁ = 57.2, C₁₂ = 16.6, C₄₄ = 18.6.", "A polycrystal, by Hill's mean: bulk modulus 30.1 GPa, shear modulus 19.3 GPa, Young's modulus 47.7 GPa, Poisson's ratio 0.24.", "Held at the hybrid's lattice and not its own, and with its atoms relaxed, r²SCAN gives a bulk modulus of 30.1 GPa and a shear modulus of 19.6 GPa."]}, "run_times": {"this_calculation": ["r²SCAN relaxation in a fixed cell for the elastic constants, 3 runs (3 atoms, 7×7×7 k-mesh): from 3 s (1 step) to 5 s (3 steps) on 4 vCPUs (AMD EPYC), summing to 13 s.", "PBE0 relaxation in a fixed cell for the elastic constants, 2 runs (3 atoms, 4×4×4 k-mesh, 1 step): 3 to 6 s each on 16 vCPUs.", "r²SCAN single point for the elastic constants, 4 runs (3 atoms): from 3 s (4×4×4 k-mesh) to 4 s (7×7×7 k-mesh) on 4 vCPUs (AMD EPYC), summing to 13 s.", "Together these used 4.1 vCPU-minutes."]}}